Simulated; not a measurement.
{"material": "amorphous SiO₂/largely crystalline HfO₂ with an oxide layer of 75% Nb and 25% Ta", "family": "dipole layers between amorphous silica and largely crystalline hafnia", "design": {"dopant": "Ta", "codopant": "Nb", "share": 75}, "added_cations_1e14_per_cm2": {"Nb": 5.44, "Ta": 1.81}, "method": "Learned potentials made this structure. NEP89 quenched the two films, and PET-MAD relaxed them, and then, with every mass set to 25 u, melted the middle of the stack at 5000 K, held it at 3200 K for 4.5 ps, cooled it to 1400 K in 9 ps and then to 100 K, and relaxed it. r²SCAN at 500 eV (PAW, Γ point, dipole correction) then relaxed it for up to 12 steps, towards 0.12 eV/Å. Atoms tagged 0 stayed where the potentials put them, and those tagged 2 moved as one body. The undoped stacks' and crystalline oxides' values were calculated beforehand in the DFT code, with the same PAW files. A threshold shift is the vacuum step of a blank, which is the same stack with a layer of HfO₂, less this stack's.", "check_against_measurements": "This method missed its check: for six elements, differences between mean shifts were 0.32 V off, where 0.25 was allowed and predicting no change gives 0.44. That supports a large change's direction, and not its size. The other quantities are unchecked. No measured shift was compared for Nb.", "limits": "There is no silicon channel, gate metal or fixed charge, and the layer was put at the interface by hand. The potentials have no explicit long-range electrostatics. PET-MAD's energies favour large dipoles more than r²SCAN's do, so it probably exaggerates differences between layers. The slab's free faces can set its gap. The melt's height is fixed by an assumed volume for each oxide, which the added thickness mostly repeats.", "note": "This is one small glass. Its step scatters from glass to glass by 0.6 to 1.2 V, depending on the layer, so only the mean of many is a prediction. A state's shares are as the DFT code divides it among the atoms, and another division would give other shares.", "zero_of_the_shifts": "The blank only adds HfO₂ to HfO₂, which should shift nothing, yet its vacuum step lies 0.26 ± 0.05 V from that of the stack with no layer, for an unknown cause. So the zero of these shifts is unsure by about that much, and those from the blank were mostly more negative than the measured ones.", "threshold_shift_of_all_cells_V": {"mean": -0.292, "standard_error": 0.065, "cells": 128, "mean_from_the_stack_with_no_layer": -0.027}, "r2SCAN": {"vacuum_step_hafnia_less_silica_eV": -0.574, "slab_gap_eV": 3.238, "highest_filled_state_shares": {"O": 0.95, "Si": 0.0, "Hf": 0.05, "Nb": 0.0, "Ta": 0.0}, "lowest_empty_state_shares": {"O": 0.35, "Si": 0.0, "Hf": 0.08, "Nb": 0.52, "Ta": 0.04}, "threshold_shift_V": -1.066, "largest_force_left_eV_per_angstrom": 0.111, "dopants": {"Nb": {"effective_coordination_number": 4.78, "oxygen_bond_angstrom": 1.929, "share_of_its_oxygens_on_Si": 0.25, "share_of_its_oxygens_on_Hf": 0.71}, "Ta": {"effective_coordination_number": 5.06, "oxygen_bond_angstrom": 1.935, "share_of_its_oxygens_on_Si": 0.4, "share_of_its_oxygens_on_Hf": 0.4}}, "Si_O_Si_bridges": 41, "oxygens_on_one_Si": 14, "O_O_bonds": 0}, "HSE06_on_that_structure": {"vacuum_step_hafnia_less_silica_eV": -0.649, "slab_gap_eV": 4.308}, "structure_from_the_learned_potentials": {"cell_angstrom": [10.5, 10.5, 30.0], "elements": "O O Si O Si O Si O O O O Si O Si O O Si O O O O O O Si O O O O Si O O O Si Si Si O O Si O O Si O Si O O Si Si O O Si O Si Si O Si Si O O O O O O O O O O O Si O O Si Si O O Hf Hf O O O Hf Hf O O O O Hf Hf O Hf O Hf Hf O O O O O O O Hf Hf O O O O O O O O O Hf Hf O O O Hf Hf O O Hf O Hf O O O O Hf O Hf Hf O Hf Hf O O O O O Hf O Hf O O O O Nb O O O O O O Ta Nb Nb O O O O O O O Ta O O O O O Nb O Nb Nb", "tags": "0000110011101101010100000011000010000101101100111010111101000110010010101112212211121221222121112122111121111221121212222122211122211222121212211111111111111111111111111111", "positions_angstrom": [[2.664, 7.051, 7.641], [5.564, 3.476, 8.113], [6.219, 0.589, 7.142], [2.446, 10.055, 9.052], [6.354, 6.826, 13.979], [3.845, 10.46, 13.623], [6.163, 3.412, 6.612], [1.375, 8.033, 5.608], [2.338, 7.819, 12.728], [6.835, 6.864, 10.31], [5.522, 0.758, 10.383], [8.824, 4.387, 7.43], [5.526, 6.274, 12.537], [5.612, 2.182, 11.231], [7.292, 1.156, 8.255], [0.686, 5.754, 11.476], [5.41, 6.345, 6.119], [4.19, 6.851, 10.082], [6.736, 7.254, 5.809], [0.128, 10.218, 10.262], [0.376, 8.959, 7.86], [8.032, 5.595, 8.11], [9.531, 3.603, 8.67], [0.558, 3.048, 8.692], [3.46, 4.846, 8.691], [6.916, 9.828, 6.408], [5.131, 2.287, 12.777], [7.089, 4.181, 12.973], [0.179, 8.973, 6.261], [4.008, 6.889, 5.424], [3.392, 2.081, 8.713], [5.607, 4.732, 5.795], [0.571, 4.121, 11.708], [7.649, 8.38, 6.6], [3.836, 6.4, 8.568], [9.908, 4.815, 6.29], [5.872, 1.86, 6.146], [9.426, 9.78, 11.265], [5.21, 6.528, 7.717], [1.268, 7.877, 10.036], [8.561, 3.881, 13.466], [7.77, 8.082, 8.21], [5.439, 7.135, 11.076], [9.444, 6.635, 9.764], [9.162, 8.438, 5.962], [3.307, 0.58, 8.09], [7.978, 6.801, 9.151], [8.056, 10.172, 10.442], [1.451, 3.682, 13.016], [0.934, 4.253, 6.184], [0.942, 3.288, 10.302], [4.21, 3.451, 8.976], [7.127, 0.897, 9.895], [9.533, 3.895, 12.179], [1.057, 9.297, 9.281], [1.562, 7.512, 14.15], [0.987, 2.714, 5.562], [4.723, 3.382, 10.538], [1.383, 4.032, 7.713], [1.86, 5.415, 5.551], [4.829, 0.07, 7.838], [0.135, 8.266, 14.413], [7.248, 2.256, 10.85], [2.594, 0.757, 6.635], [7.766, 3.491, 6.63], [6.598, 0.323, 13.999], [0.278, 0.039, 5.755], [2.464, 6.873, 6.021], [5.055, 8.596, 11.681], [0.528, 1.597, 7.944], [0.077, 7.09, 10.8], [1.073, 1.298, 6.414], [0.971, 6.034, 14.529], [7.931, 7.056, 13.815], [4.013, 5.27, 20.426], [2.512, 8.736, 24.155], [1.041, 8.739, 22.761], [0.557, 3.578, 16.336], [9.012, 8.747, 22.554], [2.514, 1.734, 24.154], [5.214, 4.156, 13.629], [10.353, 0.325, 20.814], [5.012, 7.032, 20.926], [1.366, 10.487, 24.575], [8.573, 8.069, 16.149], [2.513, 5.232, 24.152], [10.43, 3.485, 23.039], [7.872, 3.654, 20.54], [7.766, 5.237, 24.139], [3.811, 6.985, 24.525], [5.176, 6.986, 23.049], [3.619, 1.931, 20.434], [3.81, 10.485, 24.53], [1.749, 9.892, 17.497], [1.821, 7.291, 17.638], [4.43, 9.065, 18.653], [9.013, 1.736, 22.557], [7.234, 9.407, 18.22], [1.044, 5.235, 22.756], [5.174, 10.486, 23.052], [6.419, 3.293, 19.172], [9.684, 0.523, 18.378], [4.436, 0.042, 20.842], [9.773, 3.097, 18.56], [3.758, 8.74, 22.569], [0.628, 5.234, 19.046], [5.073, 4.883, 18.755], [5.041, 3.426, 20.929], [1.896, 1.564, 19.201], [6.288, 8.737, 22.756], [5.177, 3.485, 23.048], [9.014, 4.318, 17.096], [10.372, 3.404, 20.945], [6.29, 1.734, 22.762], [4.772, 1.952, 18.795], [10.431, 6.986, 23.038], [3.784, 8.599, 20.478], [9.063, 6.989, 24.507], [6.62, 10.484, 24.574], [7.765, 8.738, 24.14], [9.016, 5.238, 22.554], [5.694, 0.244, 18.065], [1.366, 3.486, 24.576], [9.061, 10.489, 24.517], [3.762, 1.733, 22.568], [1.777, 8.974, 20.034], [1.454, 3.503, 18.312], [7.242, 1.415, 19.38], [7.768, 1.735, 24.145], [10.428, 10.489, 23.042], [3.81, 3.482, 24.524], [3.346, 8.539, 16.961], [9.086, 1.818, 20.201], [6.29, 5.237, 22.754], [6.621, 3.49, 24.57], [1.368, 6.984, 24.57], [7.041, 3.91, 17.33], [9.061, 3.488, 24.51], [4.948, 1.177, 15.05], [3.762, 5.232, 22.568], [4.785, 4.969, 16.69], [1.044, 1.737, 22.76], [6.622, 6.988, 24.568], [9.843, 6.076, 16.708], [5.294, 3.179, 15.318], [0.879, 10.393, 19.029], [10.122, 8.539, 18.614], [6.399, 1.104, 16.496], [4.309, 10.308, 16.43], [9.328, 0.04, 12.696], [4.397, 6.838, 16.882], [3.504, 4.914, 14.59], [9.513, 6.782, 15.023], [1.986, 3.789, 14.93], [8.363, 0.596, 14.234], [2.679, 3.786, 19.982], [9.737, 8.221, 11.658], [2.612, 6.723, 20.19], [5.486, 8.146, 14.344], [2.93, 4.127, 17.066], [2.79, 8.194, 15.012], [2.876, 2.24, 14.984], [8.855, 9.402, 17.425], [6.018, 5.62, 14.996], [8.979, 4.809, 14.76], [9.072, 0.072, 15.848], [8.525, 5.481, 18.814], [8.661, 2.415, 14.204], [0.968, 7.145, 19.219], [10.172, 6.731, 20.836], [9.401, 4.999, 20.346], [3.998, 8.738, 13.287]]}, "structure_after_r2SCAN": {"cell_angstrom": [10.5, 10.5, 30.0], "elements": "O O Si O Si O Si O O O O Si O Si O O Si O O O O O O Si O O O O Si O O O Si Si Si O O Si O O Si O Si O O Si Si O O Si O Si Si O Si Si O O O O O O O O O O O Si O O Si Si O O Hf Hf O O O Hf Hf O O O O Hf Hf O Hf O Hf Hf O O O O O O O Hf Hf O O O O O O O O O Hf Hf O O O Hf Hf O O Hf O Hf O O O O Hf O Hf Hf O Hf Hf O O O O O Hf O Hf O O O O Nb O O O O O O Ta Nb Nb O O O O O O O Ta O O O O O Nb O Nb Nb", "tags": "0000110011101101010100000011000010000101101100111010111101000110010010101112212211121221222121112122111121111221121212222122211122211222121212211111111111111111111111111111", "positions_angstrom": [[2.664, 7.051, 7.641], [5.564, 3.476, 8.113], [6.219, 0.589, 7.142], [2.446, 10.055, 9.052], [6.51, 7.043, 13.834], [3.94, 10.654, 13.334], [6.163, 3.412, 6.612], [1.375, 8.033, 5.608], [2.477, 8.09, 12.473], [6.895, 6.815, 10.271], [5.567, 0.798, 10.376], [8.824, 4.387, 7.43], [5.597, 6.428, 12.46], [5.698, 2.243, 11.157], [7.292, 1.156, 8.255], [0.776, 5.775, 11.348], [5.41, 6.345, 6.119], [4.212, 6.856, 10.07], [6.736, 7.254, 5.809], [0.142, 10.248, 10.278], [0.376, 8.959, 7.86], [8.032, 5.595, 8.11], [9.531, 3.603, 8.67], [0.558, 3.048, 8.692], [3.46, 4.846, 8.691], [6.916, 9.828, 6.408], [5.238, 2.441, 12.692], [7.272, 4.334, 12.759], [0.179, 8.973, 6.261], [4.008, 6.889, 5.424], [3.392, 2.081, 8.713], [5.607, 4.732, 5.795], [0.713, 4.155, 11.598], [7.649, 8.38, 6.6], [3.836, 6.4, 8.568], [9.908, 4.815, 6.29], [5.872, 1.86, 6.146], [9.452, 9.813, 11.312], [5.21, 6.528, 7.717], [1.31, 7.907, 9.989], [8.714, 3.974, 13.31], [7.77, 8.082, 8.21], [5.509, 7.203, 10.97], [9.506, 6.671, 9.7], [9.162, 8.438, 5.962], [3.307, 0.58, 8.09], [8.029, 6.804, 9.129], [8.091, 10.171, 10.439], [1.671, 3.763, 12.841], [0.934, 4.253, 6.184], [1.054, 3.275, 10.238], [4.21, 3.451, 8.976], [7.176, 0.893, 9.89], [9.698, 3.854, 12.049], [1.046, 9.33, 9.279], [1.755, 7.71, 13.904], [0.987, 2.714, 5.562], [4.766, 3.43, 10.512], [1.383, 4.032, 7.713], [1.86, 5.415, 5.551], [4.829, 0.07, 7.838], [0.374, 8.482, 14.298], [7.315, 2.303, 10.758], [2.594, 0.757, 6.635], [7.766, 3.491, 6.63], [6.666, 0.467, 13.53], [0.278, 0.039, 5.755], [2.464, 6.873, 6.021], [5.235, 8.72, 11.446], [0.528, 1.597, 7.944], [0.129, 7.12, 10.743], [1.073, 1.298, 6.414], [1.155, 6.223, 14.168], [8.08, 7.234, 13.598], [4.484, 5.423, 20.05], [3.002, 8.889, 23.752], [1.531, 8.892, 22.358], [0.839, 3.672, 16.062], [9.502, 8.9, 22.151], [3.004, 1.887, 23.751], [5.422, 4.346, 13.439], [10.832, 0.466, 20.465], [5.489, 7.183, 20.515], [1.856, 10.64, 24.172], [8.726, 8.161, 15.943], [3.003, 5.385, 23.749], [10.919, 3.638, 22.636], [8.333, 3.739, 20.247], [8.256, 5.391, 23.736], [4.301, 7.138, 24.122], [5.666, 7.14, 22.646], [4.116, 2.071, 20.034], [4.3, 10.638, 24.127], [2.096, 10.083, 17.109], [2.131, 7.481, 17.248], [4.867, 9.275, 18.256], [9.502, 1.89, 22.154], [7.624, 9.584, 18.016], [1.534, 5.388, 22.353], [5.664, 10.639, 22.649], [6.915, 3.451, 18.805], [10.091, 0.667, 18.077], [4.951, 0.194, 20.442], [10.164, 3.235, 18.27], [4.248, 8.893, 22.166], [1.013, 5.394, 18.677], [5.532, 5.009, 18.367], [5.511, 3.575, 20.531], [2.362, 1.678, 18.896], [6.778, 8.891, 22.353], [5.667, 3.639, 22.646], [9.434, 4.434, 16.743], [10.866, 3.556, 20.546], [6.78, 1.888, 22.359], [5.246, 2.105, 18.363], [10.921, 7.14, 22.635], [4.266, 8.754, 20.086], [9.553, 7.143, 24.104], [7.11, 10.638, 24.171], [8.255, 8.891, 23.738], [9.506, 5.392, 22.151], [6.126, 0.388, 17.652], [1.856, 3.64, 24.173], [9.551, 10.642, 24.114], [4.252, 1.886, 22.165], [2.262, 9.119, 19.643], [1.799, 3.616, 18.109], [7.679, 1.568, 18.986], [8.258, 1.888, 23.742], [10.918, 10.642, 22.639], [4.3, 3.635, 24.122], [3.667, 8.76, 16.628], [9.496, 1.946, 19.876], [6.78, 5.391, 22.352], [7.111, 3.643, 24.167], [1.858, 7.137, 24.167], [7.567, 3.845, 16.973], [9.551, 3.641, 24.107], [5.171, 1.361, 14.668], [4.252, 5.386, 22.166], [4.972, 5.162, 16.414], [1.534, 1.891, 22.357], [7.112, 7.142, 24.166], [10.169, 6.254, 16.401], [5.561, 3.335, 15.119], [1.28, 10.545, 18.689], [10.533, 8.686, 18.339], [6.939, 1.047, 15.927], [4.657, 10.534, 16.104], [9.312, 0.08, 12.724], [4.638, 7.017, 16.658], [3.725, 5.093, 14.377], [9.72, 6.971, 14.76], [2.24, 3.912, 14.71], [8.331, 0.758, 14.262], [3.138, 3.934, 19.636], [9.802, 8.232, 11.637], [3.096, 6.86, 19.768], [5.651, 8.37, 14.163], [3.165, 4.285, 16.787], [3.05, 8.298, 14.731], [3.149, 2.381, 14.743], [9.219, 9.487, 17.173], [6.243, 5.801, 14.825], [9.211, 4.971, 14.512], [9.436, 0.132, 15.643], [8.853, 5.577, 18.511], [8.75, 2.554, 14.122], [1.412, 7.307, 18.887], [10.619, 6.879, 20.449], [9.821, 5.128, 19.985], [4.159, 8.938, 13.032]]}, "run_times": ["melt and quench of 2 cells with the learned potential PET-MAD, 64 runs (172 atoms): 2,526 to 6,703 s each on 4 vCPUs (AMD EPYC, Intel Xeon).", "r²SCAN relaxation, 128 runs (172 atoms): 105 to 1,336 s each on 16 vCPUs (AMD EPYC, Intel Xeon).", "HSE06 single point, 4 runs (172 atoms): 536 to 884 s each on 16 vCPUs (AMD EPYC)."]}